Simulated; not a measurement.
{"formula": "AgInGeSe4", "space_group": "I-4", "property": "surface energy and band edges", "of": {"face": "(1 1 0)", "terminations": ["half a plane of Se, with In at 0.17 Å beneath it as cut", "half a plane of Se, with Se at 1.64 Å and AgGe at 1.87 Å beneath it as cut"]}, "method": {"name": "r²SCAN+rVV10 on a slab", "program": "dft"}, "notes": ["The cut leaves half of one plane on each side, and a face that ends in a whole plane can have very different values.", "The cut breaks 3.4 Ag–Se (2.65 Å), 3.4 In–Se (2.61 Å) and 1.1 Ge–Se (2.37 Å) bonds per nm², for the two new faces together.", "The slab's two sides differ, so its energy and stress are their means, and any pair of numbers is in the order of the terminations.", "The slab is bare and stoichiometric. A learned potential (PET-OMat) chose its cut and starting positions, from which r²SCAN+rVV10 relaxed it, with its middle held.", "The remaining notes are on the crystal's structure and ground state.", "r²SCAN+rVV10 puts Cu's and Ag's filled d levels too high, so such a compound's gap is typically 0.6 to 1.1 eV too narrow, and can close."], "caution": "Some of these results are doubtful; see the notes after them.", "values": {"mean_surface_energy_J_per_m2": null, "ionisation_energy_eV": null, "electron_affinity_eV": null}, "structure": {"cell": {"a": 5.772, "c": 10.904}, "sites": [["Ag", "2a", 0, 0, 0], ["In", "2c", 0, 0.5, 0.25], ["Ge", "2b", 0, 0, 0.5], ["Se", "8g", 0.2012, 0.2572, 0.6324]], "relaxed_in": "r²SCAN+rVV10", "starting_structure": "a calculated one from the Materials Project", "slab": {"atoms": 84, "thickness_A": 24.5, "surface_cell": {"a": 6.81, "b": 13.4, "gamma": 102.8}}}, "ground_state": {"method": "r²SCAN+rVV10", "program": "dft", "energy_above_hull_meV_per_atom": 0, "magnetic_order": "none"}, "notes_on_the_results": {"notes": ["More than 3.5 Å below the face, neighbouring atoms move 0.5 Å against each other as the slab relaxes, so it may no longer be a piece of this crystal. So its figures are unreliable, and none is given as a value."], "on_the_method": {"known_error": "None applies, since it gives no value."}}, "run_times": {"this_property": ["The learned potential PET-OMat, first guess at the structure, which DFT may not use (7 atoms): 10 s on 4 vCPUs (AMD EPYC).", "The learned potential PET-OMat, screening and relaxations of candidate slabs, 5 runs (at most 128 atoms): from 88 s (1 face) to 5.6 min (14 faces) on 16 vCPUs (AMD EPYC), summing to 13 min.", "r²SCAN+rVV10 single point, 28 runs: from 10 s (14 atoms, 44 k-points) to 11 min (112 atoms, 24 k-points, cell with vacuum) on 16 vCPUs (AMD EPYC), summing to 68 min.", "r²SCAN+rVV10 single point, 6 runs: from 11 s (7 atoms, 54 k-points) to 25 s (14 atoms, 36 k-points) on 4 vCPUs (AMD EPYC), summing to 96 s.", "r²SCAN+rVV10 relaxation in a fixed cell, 3 runs (cell with vacuum): from 4.8 min (56 atoms, 6 k-points, 17 steps) to 14 min (84 atoms, 18 k-points, 14 steps) on 16 vCPUs (AMD EPYC), summing to 24 min.", "r²SCAN+rVV10 single point with band energies, 2 runs (7 atoms, bands at 1 k-point): 9 s (4×4×4 k-mesh) and 9 s (75 k-points) on 4 vCPUs (AMD EPYC).", "HSE06 single point with band energies (7 atoms, 75 k-points, bands at 2 k-points): 25 s on 16 vCPUs (AMD EPYC).", "Together these used 28 vCPU-hours.", "These runs were for 9 cuts of its faces together."]}}